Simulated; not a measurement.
{"formula": "NH4(HBr)Br", "space_group": "Imm2", "property": "effective masses", "method": {"name": "r²SCAN+rVV10 without spin–orbit coupling or phonons, as the bare bands' conductivity masses, averaged over each edge's carriers at 300 K", "program": "The DFT code and BoltzTraP2 26.3.1", "known_error": "We have no test on crystals of molecules, whose masses depend strongly on the functional, and whose real carriers often hop as small polarons."}, "notes": ["A carrier's mass is the harmonic mean over directions.", "The distance to the next band is the least at one k-point, among the states within 0.1 eV of the edge.", "Coordinates of k are in the reciprocal axes of the conventional cell.", "The remaining notes are on the crystal's structure and ground state.", "In a crystal of molecules, the gap in r²SCAN+rVV10 was typically 35 to 45% narrower than by G₀W₀ in our tests."], "structure": {"cell": {"a": 5.795, "b": 6.038, "c": 7.156}, "sites": [["N", "2a", 0, 0, 0], ["H", "2b", 0, 0.5, 0.0401], ["H", "4c", 0.1454, 0, 0.0832], ["H", "4d", 0, 0.1388, 0.9163], ["Br", "2b", 0, 0.5, 0.2513], ["Br", "2b", 0, 0.5, 0.7588]], "relaxed_in": "r²SCAN+rVV10", "starting_structure": "a calculated one from the Alexandria database"}, "values": {"electron_mass_mₑ": 0.39, "electron_masses_by_direction_mₑ": {"along c": 0.26, "along a": 0.49, "along b": 0.54}, "electron_density_of_states_mass_mₑ": 0.4, "effective_density_of_conduction_states_at_300_K_per_cm3": 6.4e+18, "conduction_bottom_at": "Γ", "distance_to_the_next_conduction_band_eV": 1.13, "hole_mass_mₑ": 1.2, "hole_masses_by_direction_mₑ": {"along c": 0.42, "along b": 10, "along a": 10}, "hole_density_of_states_mass_mₑ": 14, "effective_density_of_valence_states_at_300_K_per_cm3": 1.4e+21, "valence_top_at": "zone-boundary point k = (0.5, 0.5, 0)", "distance_to_the_next_valence_band_eV": 0.01}, "ground_state": {"method": "r²SCAN+rVV10", "program": "dft", "energy_above_hull_meV_per_atom": 8, "magnetic_order": "none"}, "run_times": {"this_property": ["r²SCAN+rVV10 single point with band energies, 3 runs (8 atoms, 4×4×4 k-mesh): from 5 s (bands at 1 k-point) to 6 s (bands at 31 k-points) on 4 vCPUs (Intel Xeon), summing to 17 s.", "r²SCAN+rVV10 single point with band energies, 4 runs (8 atoms, 4×4×4 k-mesh): from 5 s (bands at 257 k-points) to 13 s (bands at 320 k-points) on 16 vCPUs (Intel Xeon), summing to 30 s.", "BoltzTraP2, band interpolation and Boltzmann transport (8 atoms, 4 bands, 616 irreducible k-points): 35 s on 4 vCPUs (AMD EPYC).", "Together these used 11 vCPU-minutes."]}}